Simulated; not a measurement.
{"formula": "NbGe2", "space_group": "P6_422", "property": "optical response and colour of a metal", "method": {"name": "r²SCAN", "program": "dft", "known_error": "In our tests on 21 metals, its reflectance near 633 nm missed the measured one by 4 percentage points in the median, but by 19 to 28 in copper, TiN and AuAl₂, and in an earlier test by 38 in VN."}, "notes": ["The spectrum is that of independent particles, without local fields or spin–orbit coupling. The free electrons' damping isn't calculated, but taken as 0.1 eV. The transitions between bands are smeared by 0.1 eV, and their lifetimes, which would smooth peaks and dips, are left out.", "A reflectance is a flat surface's at normal incidence, and the colour is that of its mirror reflection in daylight. They and ε are means over polarisations. The film is free-standing and has that mean ε, and the sunlight is AM1.5G. The sphere is far smaller than the wavelength, and a value for a range is a mean over photon energy.", "The lowest plasmon is taken as the first energy at which ε₁ rises through zero with an ε₂ under 2, or under 5 if that zero is sharp. The strongest peak of energy loss can lie far higher. Over 8 eV ε₁ often grazes zero, so the plasmon can be many eV wide, and another zero could have counted. Its energy hasn't been tested against measurement."], "values": {"unscreened_plasma_energy_of_free_electrons_eV": 3.41, "least_unscreened_plasma_energy_over_polarisations_eV": 3.25, "polarisation_of_plasmon_and_onset": "along c", "lowest_plasmon_eV": 19.45, "interband_onset_eV": null, "reflectance_percent": {"450 nm": 57, "550 nm": 58, "633 nm": 59, "650 nm": 58}, "permittivity_at_633_nm": {"ε1": 19, "ε2": 36}, "interband_ε2": {"0.5 eV": 34, "0.75 eV": 22, "1 eV": 28, "1.25 eV": 22, "1.5 eV": 19, "2 eV": 36, "3 eV": 25, "5 eV": 17}, "colour_CIELAB": {"L*": 81, "a*": 1, "b*": 1, "C*": 1}, "sunlight_absorbed_by_an_opaque_piece_percent": 45, "daylight_through_a_10_nm_film_percent": 13, "width_of_hyperbolic_range_eV": 0.0, "absorption_of_a_small_sphere_in_water_um2_per_um3": {"400 to 700 nm": 7.6, "700 to 1350 nm": 3.1}, "mean_interband_ε2_from_800_to_2500_nm": 24}, "structure": {"cell": {"a": 4.979, "c": 6.776}, "sites": [["Nb", "3c", 0.5, 0, 0], ["Ge", "6i", 0.1633, 0.3266, 0]], "relaxed_in": "r²SCAN", "starting_structure": "a calculated one from the Alexandria database"}, "ground_state": {"method": "r²SCAN", "program": "dft", "energy_above_hull_meV_per_atom": 0, "magnetic_order": "none"}, "notes_on_the_results": {"notes": ["The free electrons' plasma energy is 3.41 eV (3.2 across c and 3.7 along c). The plasmon is given for light polarised along c, where the crystal conducts best. That polarisation's ε₁ first rises through zero at 0.76 eV, but with an ε₂ of 21 that is too damped to count as a plasmon. The lowest zero that is sharp, or has little loss, is the plasmon at 19.45 eV.", "Up to 8 eV, the mean ε₂ of the transitions between bands has local peaks of 36 at 2.0 eV and 19 at 5.7 eV. For light polarised along c, the ε₂ of the transitions between bands is already over 1 at 0.3 eV, the lowest energy that is looked at, so no onset is given. A clear window, in which it stays under 1 just above the plasmon, is looked for only where the plasmon lies under 5 eV.", "At 633 nm, depending on the polarisation, it reflects 60% across c and 55% along c, a contrast of 6 points by the unrounded values.", "The absorption of a small sphere of it in water has no strong, clear peak between 0.5 and 5 eV, but rises to 30 μm² per μm³ by 5 eV. The sphere's plasmon needs ε₁ near −3.5 and a small ε₂.", "From 4.11 eV to 5.60 eV, ε₁ is negative for one polarisation and positive for another, and that is the widest of several such stretches. But to count as hyperbolic it has to be larger in size than ε₂ in both, and no such range is 0.05 eV wide. Within that stretch it comes nearest at 5.40 eV, where ε is 2.5 + 16i across c and −6.7 + 16i along c."]}, "run_times": {"this_property": ["r²SCAN single point with independent-particle optics (9 atoms, 567 k-points, 59 empty bands): 39 min on 4 vCPUs (AMD EPYC)."]}}